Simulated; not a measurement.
{"formula": "Sc6GeS4", "space_group": "Cmcm", "property": "Bader charges", "method": {"name": "r²SCAN, with Bader's analysis of the density", "program": "our DFT code", "known_error": "In our tests on over 100 crystals, our DFT code's and VASP's mean charges of an element differed by 0.01 e in the median, and by about 0.3 e at most, in perchlorates, where our DFT code's match a calculation with all the electrons."}, "notes": ["Sites are numbered by element in the order of the structure's list, and are given only where an element's atoms differ by 0.05 e or more.", "A Bader charge is not an oxidation state: in a salt it's usually smaller, and in an alloy it also counts how the atoms share the space.", "Our own script averages the atoms' charges, and gives any maximum of the density on a bond between two like atoms of a non-metal or metalloid to those atoms.", "Electrons between the atoms, as in an electride, count as an atom's unless the density has a maximum there."], "values": {"mean_charges_e": {"Sc": 1.48, "Ge": -2.2, "S": -1.66}, "charges_of_unlike_sites_e": {"Sc1": 1.63, "Sc2": 1.42, "Sc3": 1.59, "Sc4": 1.31}, "mean_basin_volumes_Å3": {"Sc": 12.3, "Ge": 34.0, "S": 24.7}}, "structure": {"cell": {"a": 3.714, "b": 12.057, "c": 18.427}, "sites": [["Sc", "4a", 0, 0, 0], ["Sc", "4c", 0, 0.1688, 0.25], ["Sc", "8f", 0, 0.273, 0.5862], ["Sc", "8f", 0, 0.4529, 0.1656], ["Ge", "4c", 0, 0.8327, 0.25], ["S", "8f", 0, 0.0899, 0.125], ["S", "8f", 0, 0.3618, 0.0417]], "relaxed_in": "r²SCAN", "starting_structure": "a calculated one from the Alexandria database"}, "ground_state": {"method": "r²SCAN", "program": "our DFT code", "energy_above_hull_meV_per_atom": 14, "magnetic_order": "none"}, "run_times": {"this_property": ["Our DFT code, r²SCAN single point with Bader charges (22 atoms, 216 k-points): 22 s on 16 vCPUs (AMD EPYC)."]}}